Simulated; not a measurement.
{"formula": "CsTlTeSe3", "space_group": "Cmcm", "property": "orbital make-up of the electronic states", "method": {"name": "r²SCAN+rVV10, with Löwdin's projections of the states", "program": "our DFT code", "known_error": "In our tests on 61 crystals, our DFT code and VASP agreed within 0.05 eV on a centre and 1 point on a share nine times in ten, but another choice of orbitals often changes a share by 10 to 60% of itself, and typically moves a centre by 0.1 eV, or by 0.3 for an early metal's d and 0.7 for a metal's p."}, "notes": ["Our DFT code projects the states on free atoms' orbitals, made orthogonal by Löwdin's method, and our own script averages over energy, so counts and shares are approximate.", "A shell's centre is the mean energy of the middle 80% of its filled states, over all its element's atoms, and its marks are the means around their 10% and 90% points. Its count includes its share of the bonds, so a formally empty shell has one too.", "Energies are from the valence-band top, and states are counted down to −17 eV. A shell may have gaps between its marks, so its centre is a mean and needn't be a level. Weight in a distant band can pull a mark far out, and the centre too.", "The shares of the highest filled and the lowest empty state are means over any states that are degenerate with them. Those within 0.3 eV can differ, since a flatter band nearby can outweigh that state.", "The rest of the states lies in shells that aren't named, such as most elements' outer s, or in no orbital, as between the atoms. Most metals' empty p shells aren't projected on, so their neighbours' counts and shares take in part of that weight.", "The empty d shell of Cs isn't projected on, so the other atoms' shares take in part of that weight.", "These states are calculated without spin–orbit coupling, which would split Cs 5p, Se 4p, Te 5p and Tl 6p, and could mix or swap the make-up of the band edges.", "The remaining notes are on the crystal's structure and ground state.", "The ground state's two gaps alone don't show whether spin–orbit coupling has inverted the bands."], "caution": "The crystal's structure or ground state is in some doubt; see the notes after the results.", "values": {"filled_shells": {"Cs 5p": {"electrons_per_atom": 6.0, "centre_eV": -8.6, "lower_mark_eV": -8.7, "upper_mark_eV": -8.5}, "Tl 6s": {"electrons_per_atom": 2.0, "centre_eV": -4.58, "lower_mark_eV": -5.7, "upper_mark_eV": -0.6}, "Tl 6p": {"electrons_per_atom": 1.0, "centre_eV": null, "lower_mark_eV": null, "upper_mark_eV": -1.3}, "Te 5s": {"electrons_per_atom": 1.8, "centre_eV": -12.47, "lower_mark_eV": -14.9, "upper_mark_eV": -6.8}, "Te 5p": {"electrons_per_atom": 3.4, "centre_eV": null, "lower_mark_eV": null, "upper_mark_eV": -3.0}, "Se 4p": {"electrons_per_atom": 4.6, "centre_eV": -2.19, "lower_mark_eV": -5.3, "upper_mark_eV": -0.9}}, "shares_within_0.3_eV_of_the_valence_band_top_percent": {"Se 4p": 68, "Tl 6s": 17, "Te 5p": 5, "Te 5s": 4, "Tl 6p": 2, "the rest": 3}, "shares_within_0.3_eV_of_the_conduction_band_bottom_percent": {"Se 4p": 44, "Te 5p": 33, "Tl 6p": 7, "Te 5s": 7, "the rest": 10}, "shares_of_the_highest_filled_state_percent": {"Se 4p": 77, "Te 5s": 15, "Te 5p": 5, "the rest": 3}, "shares_of_the_lowest_empty_state_percent": {"Te 5p": 51, "Se 4p": 28, "Tl 6p": 10, "the rest": 10}}, "structure": {"cell": {"a": 5.346, "b": 13.63, "c": 12.45}, "sites": [["Cs", "4c", 0, 0.2567, 0.25], ["Tl", "4a", 0, 0, 0], ["Te", "4c", 0, 0.5326, 0.25], ["Se", "4c", 0, 0.9704, 0.25], ["Se", "8f", 0, 0.3575, 0.5896]], "relaxed_in": "r²SCAN+rVV10", "starting_structure": "a calculated one from the Alexandria database"}, "ground_state": {"method": "r²SCAN+rVV10", "program": "our DFT code", "energy_above_hull_meV_per_atom": 88, "magnetic_order": "none"}, "notes_on_the_results": {"notes": ["Part of Tl 6p lies far down, among the s bands, which pull its lower mark down to −13.4 eV, and can pull its centre too, which comes out at −3.81 eV, so neither is given as a value.", "Part of Te 5p lies far down, among the s bands, which pull its lower mark down to −11.0 eV, and can pull its centre too, which comes out at −4.97 eV, so neither is given as a value.", "The highest energy at which Cs 5p holds most of the states is −8.50 eV, and the next band begins 2.75 eV above that.", "The remaining notes are on the crystal's structure and ground state.", "In r²SCAN+rVV10, a gap as narrow as this crystal's is often half the real one, or less."]}, "run_times": {"this_property": ["Our DFT code, r²SCAN+rVV10 single point with density of states (12 atoms, 108 k-points, 605-point k-mesh for the density of states): 50 s on 16 vCPUs (Intel Xeon)."]}}